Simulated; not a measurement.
{"formula": "ZnSiO3", "space_group": "C2/c", "property": "point defect", "of": {"defect": "Zn vacancy", "site": ["Zn", "4e", 0, 0.766, 0.25]}, "method": {"name": "HSE06 supercell at one k-point, with the atoms held where r²SCAN left them after a search in PBEsol, and corrected for its size", "program": "VASP 6.6.1, with our DFT code for the band gap and the permittivities, and pydefect 0.10.1 for the correction", "known_error": "This sort of defect wasn't checked systematically, but donors' levels deeper than 0.1 eV were 0.3 eV from measured ones on average, and anion vacancies' 0.5 eV; it binds localised holes less deeply than our study in r²SCAN, by up to 2 eV in the widest gaps."}, "notes": ["The remaining notes are on the crystal's structure and ground state.", "The measured crystal that matches it was made under high pressure, and may be only metastable at normal pressure.", "The gap in r²SCAN is typically 20 to 30% too narrow, by our tests."], "caution": "Some of these results are doubtful; see the notes after them.", "values": {"stable_charges": null, "transition_levels": null}, "structure": {"cell": {"a": 9.8, "b": 9.204, "c": 5.294, "beta": 111.72}, "sites": [["Zn", "4e", 0, 0.109, 0.25], ["Zn", "4e", 0, 0.766, 0.25], ["Si", "8f", 0.1976, 0.4154, 0.2334], ["O", "8f", 0.1207, 0.2606, 0.1253], ["O", "8f", 0.1231, 0.0865, 0.644], ["O", "8f", 0.1448, 0.4735, 0.4737]], "relaxed_in": "r²SCAN", "starting_structure": "a measured one from the Crystallography Open Database"}, "ground_state": {"method": "r²SCAN", "program": "our DFT code", "energy_above_hull_meV_per_atom": 28, "magnetic_order": "none"}, "notes_on_the_results": {"notes": ["Charges from +4 to −2 were calculated, in a supercell of 80 atoms whose images lie 9.8 Å apart. There, at one mean-value k-point, away from Γ, VASP relaxed 35 defect structures with PBEsol, and then, with r²SCAN, the best at each charge that the defect held. A relaxation stops, often at its first step in the second functional, once it is predicted to gain under 4 meV more in the first or 8 meV in the second, and that gain is counted. One that runs out of steps may have up to 50 meV left. The size correction (after Kumagai and Oba) uses a static permittivity of 6.1 to 9.9 by axis. Of two sites it is on the one that is lowest at a charge of −2, by 0.50 eV in PBEsol. Its other charges were started only there, and on another site its levels may differ.", "VASP then ran HSE06 on seven of the defect's structures and on the perfect cell, with the atoms held. Those are the states that were stable in r²SCAN or might become so, and the hybrid hasn't tested any other charge. The valence-band top is the perfect cell's highest level, moved by r²SCAN's step from its k-point to the true top, and the gap of 5.5 eV is HSE06's by our DFT code.", "Its levels in HSE06 aren't settled, since not every run finished soundly.", "Counting from the valence-band top, the study from r²SCAN's energies, in the same gap, has (+3/+2) at 0.46 eV; (+2/−1) unsettled at 0.92 eV; (−1/−2) at 2.29 eV. That study's energy at a charge of −1 isn't plain r²SCAN's, whose self-interaction tends to spread a carrier. The trapped hole's energy is taken from its orbital, as calculated in the same structure without that carrier.", "These further numbers aren't settled. By HSE06's own states, at +3, +2, +1, 0, −1 and −2, (+3/+2) lies 0.41 eV above the valence-band top, (+2/−1) lies 1.26 eV above the valence-band top and (−1/−2) lies 1.56 eV above the valence-band top."]}, "run_times": {"this_property": ["Our DFT code, r²SCAN single point (20 atoms, 45 k-points): 14 s on 4 vCPUs (Intel Xeon Platinum 8259CL).", "Our DFT code, HSE06 single point with band energies (20 atoms, 24 k-points, bands at 1 k-point): 40 s on 16 vCPUs (AMD EPYC).", "Our DFT code, r²SCAN single point with band energies (20 atoms, 90 k-points, bands at 4 k-points): 15 s on 4 vCPUs (AMD EPYC).", "Our DFT code, r²SCAN DFPT Γ-point phonons, permittivity and Born charges with their ground state (20 atoms, 45 k-points, further k-points of its own for the field's response): 4 s on one H100 GPU.", "pydefect, finite-size charge corrections, 45 runs: 2 to 5 s each on 4 vCPUs (AMD EPYC), summing to 1.9 min.", "Its runs, timed or not, include those on the perfect crystal, and the semilocal search for the defect's structures."]}}